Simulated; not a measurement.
{"film": "amorphous SiO₂ with one OH group to six Si", "guest": "La", "charge": "+1", "method": "Plane-wave PAW DFT in our DFT code, at Γ, in fixed periodic cells with one added atom of the guest. Many starts were proposed by a learned potential, and r²SCAN found every structure here, with a cutoff of 330 eV, coarse grids and a held total spin. Energies are single points at those structures, with a free spin and the program's search for lower electronic states, in r²SCAN, r²SCAN+rVV10 and PBEsol at 570 eV, and in HSE06 and DD-PBE0 at 510 eV. (The cutoffs are smooth, and the program's warnings quote their upper ends, 10% higher.) Another method may prefer another site, spin or path than r²SCAN's. DD-PBE0 is PBE0 with 1/ε∞ of exact exchange, here 0.47. A full shell with a wide gap was tested for a magnetic state only in r²SCAN. There is no spin–orbit coupling, and no thermal or zero-point term. A cell's highest filled and lowest empty Kohn–Sham levels are given where they lie at the guest, shifted for its images, which can put them outside the gap.", "cells": "The film is modelled by 5 periodic cells, with no surface, which were chosen from 12 for a low energy and a wide gap. Each was built from chosen groups, with no dangling bond, by Wooten, Winer and Weaire's bond switching on our own rough springs, at a chosen 2.15 g/cm³, so its chemistry is assumed, and a deposited film has more defects. The learned potential PET-MAD-S 1.6 then relaxed each, with or without a brief anneal, and kept whichever of 60 or more local disturbances lowered it, and r²SCAN+rVV10 relaxed it to zero stress. This record uses 3 of them.", "check_against_measurements": "This film and charge haven't been checked. In the method's main check, which it missed, singly charged ions' barriers in SiO₂ and As₂Se₃ were about a quarter too low. Six looser comparisons were from 56% too low to 31% too high, and four disputed or doubtful measurements were missed by factors of 2 to 9.", "known_errors": "Cells' barriers scatter by a median 21% of their mean. A missed chain leaves a barrier too high, and a missed site too low. Searched twice as hard from another seed, 11 barriers under 2.8 eV moved by a mean of 7% (37% at worst). Higher ones are usually too high: 11 moved by a mean of 12% (39% at worst), mostly downwards. The RPA, at r²SCAN's structures, differed from 113 full shells' barriers by a mean of 4%, and VASP's r²SCAN from 14 barriers by 1%. In cells four times as large, 9 barriers at charge +1 moved by a mean of 1.4%, and 3 other saddles weren't found again. Real films have rarer and deeper traps, and other defects, than a few small cells do.", "film_alone": {"atoms_in_a_cell": {"Si": 36, "O": 75, "H": 6}, "density_g_per_cm3": 2.2, "r²SCAN_permittivity_at_Γ_as_a_median_of_three_cells": {"static": 3.94, "optical": 2.13}, "gap_at_Γ_eV": {"r²SCAN": 6.36, "r²SCAN+rVV10": 6.23, "PBEsol": 5.64, "HSE06": 7.5, "DD-PBE0": 10.59}}, "definitions": "A cell's barrier is the highest top on the lowest chain of hops found that takes the guest from its lowest site to a site at least 10 Å away, and counts from the lowest site. The search, in r²SCAN, pulled the guest from the low sites in many directions, ran elastic bands between some of them, converged the saddles that mattered, and relaxed to both sides of each. The other methods were run only at the first site and r²SCAN's one or two highest tops, so they can miss their own highest. It's that atom's own barrier, with no field and no other defect. The charge is the whole cell's, and the barrier has no correction for its images. The film's strain energy is that of its atoms as they stand, with the guest taken away, over the untouched film. Its lasting change compares the last site with the first, each emptied and relaxed. Two of the film's atoms count as bonded up to 0.33 Å over their covalent radii's sum, unless both are Si, Ge, B or P and they share two or more N, O or C neighbours. A bond is listed as broken or made only if their distance also changes by over 0.5 Å, and a metal's contacts with metals, Si or Ge aren't listed.", "this_charge's_mean_energy_over_the_stablest_at_mid-gap_eV": {"r²SCAN": 0.0, "HSE06": 0.0}, "mean_barrier_eV": {"r²SCAN": 4.61, "r²SCAN+rVV10": 4.61, "PBEsol": 4.31, "HSE06": 4.58, "DD-PBE0": 4.8}, "methods_spread_percent_of_r²SCAN's": 11, "methods_agree_on_the_cells'_order": false, "rates": {"about": "log₁₀ of the rate a second of such a move, from each method's mean barrier, with an assumed prefactor of 10¹³ a second, no field, and the film and the charge unchanged. An error of 0.2 eV is 1.5 powers of ten at 400 °C.", "100 °C": {"r²SCAN": -49.3, "r²SCAN+rVV10": -49.3, "PBEsol": -45.2, "HSE06": -48.9, "DD-PBE0": -51.8, "r²SCAN's_slowest_and_fastest_cells": [-50.7, -46.7]}, "400 °C": {"r²SCAN": -21.5, "r²SCAN+rVV10": -21.5, "PBEsol": -19.3, "HSE06": -21.3, "DD-PBE0": -22.9, "r²SCAN's_slowest_and_fastest_cells": [-22.3, -20.1]}}, "by_cell": {"cell 1": {"search": "5 paths that a learned potential proposed, 325 pulls (64 of them drawing together atoms of the film that had lost a bond) and 13 bands met 207 sites and 30 converged saddles, in 18,422 force calls, of which the last 7,653 gained little or nothing.", "barrier_eV": {"r²SCAN": 4.42, "r²SCAN+rVV10": 4.44, "PBEsol": 4.02, "HSE06": 4.3, "DD-PBE0": 4.47}, "r²SCAN": {"lowest_site": {"film's_bonds_changed": {"broken": {"Si–O": 1, "O–H": 2}, "made": {"Si–H": 1, "O–H": 1}}, "neighbours_Å": "O 2.19, O 2.23, O 2.54, O 2.81, O 2.84, O 2.88, O 2.91, O 2.94", "guest's_Bader_charge_e": 2.23, "cell's_moment_μB": 0, "highest_filled_level": {"over_the_film's_valence_edge_eV": -0.46, "share_on_the_guest": 0.03}, "lowest_empty_level": {"over_the_film's_valence_edge_eV": 5.05, "share_on_the_guest": 0.91}, "film's_strain_energy_eV": 8.29, "atoms_within_3.6_Å_of_the_guest_xyz": "O -0.58 1.83 -1.07; O -0.34 -1.85 -1.20; O 1.72 0.18 -1.86; O 2.36 -1.52 -0.17; O 2.37 1.37 0.76; O -2.56 0.28 -1.29; O 1.22 0.22 2.64; O -1.99 -1.46 1.59; H 1.31 0.43 -2.71; Si -1.98 1.75 -1.82; O -1.07 2.76 1.63; Si 2.72 -1.10 -1.71; Si -0.34 -3.39 -0.80; Si 2.15 1.55 2.36"}, "highest_top": {"distance_from_the_lowest_site_Å": 2.9, "film's_bonds_changed_since_then": {"broken": {"Si–H": 1, "O–H": 1}, "made": {"Si–O": 1, "Si–H": 1, "O–H": 1}}, "neighbours_Å": "O 2.16, O 2.51, O 2.55, O 2.55, O 2.62, O 2.67, O 2.87, O 3.19", "guest's_Bader_charge_e": 2.21, "cell's_moment_μB": 0, "lowest_empty_level": {"over_the_film's_valence_edge_eV": 3.79, "share_on_the_guest": 0.91}, "film's_strain_energy_eV": 10.09, "atoms_within_3.6_Å_of_the_guest_xyz": "O 1.55 0.61 -1.37; O 0.05 -2.24 1.15; O -0.02 -1.09 -2.30; O 1.43 1.52 1.47; O -0.15 -0.21 2.61; O -1.05 1.90 1.56; Si 0.65 0.41 -2.67; O -0.63 1.43 -2.41; Si 0.18 1.41 2.51; O -2.46 -1.00 -1.78; Si -1.32 -2.09 -2.24; Si 0.03 -1.85 2.78; O -1.12 -3.09 -0.97; O -1.01 3.28 -0.59"}, "hops": [{"top_eV": 1.59, "neighbours_at_the_top_Å": "O 2.15, O 2.33, O 2.59, O 2.79, O 2.81, O 2.83, O 2.88", "next_site_eV": 0.63, "neighbours_there_Å": "O 2.20, O 2.22, O 2.64, O 2.65, O 2.87, O 2.93, O 2.94, O 2.97, O 3.18", "guest_moves_Å": 0.3, "film's_largest_move_Å": 2.5, "lesser_sites_passed": 1}, {"top_eV": 3.36, "top_is": "the highest point of a pull or a band, as no saddle converged", "neighbours_at_the_top_Å": "O 2.23, O 2.27, O 2.51, O 2.59, O 2.60, O 2.68, O 3.05, O 3.22", "next_site_eV": 0.43, "neighbours_there_Å": "O 2.20, O 2.21, O 2.66, O 2.75, O 2.85, O 2.88, O 2.88, O 2.92", "guest_moves_Å": 0.2, "film's_largest_move_Å": 3.8, "lesser_sites_passed": 1}, {"top_eV": 4.42, "neighbours_at_the_top_Å": "O 2.16, O 2.51, O 2.55, O 2.55, O 2.62, O 2.67, O 2.87, O 3.19", "next_site_eV": 3.27, "neighbours_there_Å": "O 2.27, O 2.28, O 2.56, O 2.62, O 2.90, O 2.99", "guest_moves_Å": 5.2, "film's_largest_move_Å": 2.7, "lesser_sites_passed": 6}, {"top_eV": 4.27, "neighbours_at_the_top_Å": "O 2.19, O 2.27, O 2.66, O 2.80, O 2.82, O 2.83", "next_site_eV": 2.56, "neighbours_there_Å": "O 2.12, O 2.47, O 2.56, O 2.65, O 2.98, O 3.04", "guest_moves_Å": 0.8, "film's_largest_move_Å": 3.2, "lesser_sites_passed": 4}, {"top_eV": 3.92, "neighbours_at_the_top_Å": "O 2.06, H 2.50, O 2.61, O 2.91, O 3.17", "next_site_eV": 2.25, "neighbours_there_Å": "H 2.04, O 2.50, O 2.50, O 2.53, O 2.71, O 2.79, O 3.03, O 3.06", "guest_moves_Å": 4.9, "film's_largest_move_Å": 2.2, "lesser_sites_passed": 7}, {"top_eV": 3.22, "neighbours_at_the_top_Å": "O 2.29, O 2.40, O 2.48, O 2.54, O 2.63, O 2.67, H 2.72", "next_site_eV": 1.66, "neighbours_there_Å": "O 2.33, O 2.34, O 2.38, O 2.53, O 2.60, O 2.71, O 3.13, O 3.31", "guest_moves_Å": 1.0, "film's_largest_move_Å": 3.5, "lesser_sites_passed": 2}], "film's_bonds_changed_at_the_end": {"broken": {"Si–H": 1, "O–H": 1}, "made": {"Si–H": 1, "Si–O": 2, "O–H": 1}}, "lasting_change_in_the_film_eV": -4.64}}, "cell 2": {"search": "427 pulls (148 of them drawing together atoms of the film that had lost a bond) and 18 bands met 299 sites and 11 converged saddles, in 24,380 force calls, of which the last 7,840 gained little or nothing.", "barrier_eV": {"r²SCAN": 4.69, "r²SCAN+rVV10": 4.72, "PBEsol": 4.42, "HSE06": 4.67, "DD-PBE0": 4.96}, "r²SCAN": {"lowest_site": {"film's_bonds_changed": {"broken": {"Si–O": 3, "O–H": 4}, "made": {"Si–O": 3, "O–H": 2, "H–H": 1}}, "neighbours_Å": "O 2.15, O 2.16, O 2.55, O 2.79, O 3.02, O 3.04, O 3.29", "guest's_Bader_charge_e": 2.25, "cell's_moment_μB": 0, "highest_filled_level": {"over_the_film's_valence_edge_eV": -0.32, "share_on_the_guest": 0.01}, "lowest_empty_level": {"over_the_film's_valence_edge_eV": 5.09, "share_on_the_guest": 0.87}, "film's_strain_energy_eV": 7.46, "atoms_within_3.6_Å_of_the_guest_xyz": "O 0.46 -0.91 -1.90; O -0.82 1.61 -1.19; O -2.49 -0.07 0.54; O 2.09 1.66 0.84; O -0.38 -2.94 0.58; O -0.90 -1.35 2.57; H -2.98 -0.74 -0.01; O 3.11 -0.67 0.83; Si -2.13 1.67 -2.09; O -2.12 2.25 1.54"}, "highest_top": {"distance_from_the_lowest_site_Å": 8.4, "film's_bonds_changed_since_then": {"broken": {"Si–O": 1, "O–H": 2}, "made": {"Si–O": 1, "O–H": 2}}, "neighbours_Å": "O 2.02, O 2.57, O 2.66, O 2.70, O 2.83, O 2.96", "guest's_Bader_charge_e": 2.27, "cell's_moment_μB": 0, "lowest_empty_level": {"over_the_film's_valence_edge_eV": 3.74, "share_on_the_guest": 0.96}, "film's_strain_energy_eV": 9.49, "atoms_within_3.6_Å_of_the_guest_xyz": "O 0.87 0.25 1.81; O 0.70 -0.65 -2.38; O -2.41 0.41 1.04; O -1.32 -1.80 -1.53; O -2.09 1.43 -1.25; O -0.37 -2.87 0.65; H 1.10 0.32 2.74; Si -0.73 -1.23 -2.98; Si -3.00 1.66 0.11; O 2.58 1.03 -2.02; Si -1.53 -3.10 -0.53"}, "hops": [{"top_eV": 2.97, "top_is": "the highest point of a pull or a band, as no saddle converged", "neighbours_at_the_top_Å": "O 2.15, O 2.18, O 2.45, O 2.55, O 2.67, O 2.78", "next_site_eV": 0.77, "neighbours_there_Å": "O 2.15, O 2.18, O 2.51, O 2.58, O 2.70, O 2.83, O 2.92", "guest_moves_Å": 1.6, "film's_largest_move_Å": 6.7, "lesser_sites_passed": 5}, {"top_eV": 2.58, "neighbours_at_the_top_Å": "O 2.11, O 2.35, O 2.50, O 2.70, O 2.73, O 2.73, O 2.83", "next_site_eV": 1.0, "neighbours_there_Å": "O 2.13, O 2.23, O 2.61, O 2.70, O 2.74, O 2.78, O 3.11, O 3.27", "guest_moves_Å": 3.5, "film's_largest_move_Å": 5.9, "lesser_sites_passed": 6}, {"top_eV": 2.56, "top_is": "the highest point of a pull or a band, as no saddle converged", "neighbours_at_the_top_Å": "O 2.11, O 2.46, O 2.62, O 2.65, O 2.65, O 2.67, O 2.92", "next_site_eV": 1.07, "neighbours_there_Å": "O 2.16, O 2.22, O 2.62, O 2.62, O 2.74, O 2.82, O 2.93", "guest_moves_Å": 0.2, "film's_largest_move_Å": 2.2}, {"top_eV": 4.69, "top_is": "the highest point of a pull or a band, as no saddle converged", "neighbours_at_the_top_Å": "O 2.02, O 2.57, O 2.66, O 2.70, O 2.83, O 2.96", "next_site_eV": 1.36, "neighbours_there_Å": "O 2.19, O 2.23, O 2.63, O 2.64, O 2.78, O 2.84, O 3.02", "guest_moves_Å": 7.6, "film's_largest_move_Å": 4.2, "lesser_sites_passed": 6}, {"top_eV": 3.2, "top_is": "the highest point of a pull or a band, as no saddle converged", "neighbours_at_the_top_Å": "O 2.11, O 2.22, O 2.51, O 2.55, O 2.58, O 2.93", "next_site_eV": 0.61, "neighbours_there_Å": "O 2.18, O 2.22, O 2.51, O 2.69, O 2.78, O 2.98, O 3.30", "guest_moves_Å": 2.1, "film's_largest_move_Å": 4.9, "lesser_sites_passed": 3}, {"top_eV": 3.09, "neighbours_at_the_top_Å": "O 2.20, O 2.43, O 2.48, O 2.48, O 2.63, O 2.87, O 3.22", "next_site_eV": 2.94, "neighbours_there_Å": "O 2.24, O 2.42, O 2.47, O 2.48, O 2.61, O 2.69", "guest_moves_Å": 3.1, "film's_largest_move_Å": 2.4}], "film's_bonds_changed_at_the_end": {"broken": {"Si–O": 1, "O–H": 4}, "made": {"Si–O": 2, "O–H": 4}}, "lasting_change_in_the_film_eV": 2.03}}, "cell 3": {"search": "299 pulls (105 of them drawing together atoms of the film that had lost a bond) and 13 bands met 197 sites and 20 converged saddles, in 20,169 force calls, of which the last 7,529 gained little or nothing.", "barrier_eV": {"r²SCAN": 4.72, "r²SCAN+rVV10": 4.67, "PBEsol": 4.48, "HSE06": 4.76, "DD-PBE0": 4.97}, "r²SCAN": {"lowest_site": {"film's_bonds_changed": {"broken": {"Si–O": 1, "O–H": 3}, "made": {"Si–O": 1, "O–H": 1, "H–H": 1}}, "neighbours_Å": "O 2.12, O 2.17, O 2.71, O 2.84, H 2.85, O 2.90, O 3.08, O 3.26", "guest's_Bader_charge_e": 2.24, "cell's_moment_μB": 0, "highest_filled_level": {"over_the_film's_valence_edge_eV": -0.41, "share_on_the_guest": 0.02}, "lowest_empty_level": {"over_the_film's_valence_edge_eV": 4.98, "share_on_the_guest": 0.91}, "film's_strain_energy_eV": 7.33, "atoms_within_3.6_Å_of_the_guest_xyz": "O 1.09 -1.81 0.14; O 1.57 0.54 -1.40; O -0.26 2.65 0.51; O 1.83 0.43 2.13; H -0.49 -0.32 -2.79; O -1.84 -2.05 0.90; H -1.14 -0.66 -2.64; O -2.45 1.79 -0.52; O -0.62 2.38 -2.14; Si -1.29 2.91 -0.78; O -1.43 -0.48 2.99; Si 2.63 -2.21 0.05; H 1.73 1.17 2.75"}, "highest_top": {"distance_from_the_lowest_site_Å": 7.3, "film's_bonds_changed_since_then": {"broken": {"Si–O": 1, "O–H": 1, "H–H": 1}, "made": {"Si–O": 1, "O–H": 3}}, "neighbours_Å": "H 1.97, O 2.53, O 2.65, O 2.75, O 2.98", "guest's_Bader_charge_e": 2.13, "cell's_moment_μB": 0, "lowest_empty_level": {"over_the_film's_valence_edge_eV": 3.13, "share_on_the_guest": 0.97}, "film's_strain_energy_eV": 7.53, "atoms_within_3.6_Å_of_the_guest_xyz": "H -1.74 0.50 0.78; O -1.75 -1.16 -1.41; O -1.40 -2.07 0.86; O 1.09 -0.70 2.43; O -0.72 0.57 -2.84; O -0.21 1.54 2.72; Si -2.21 0.08 -2.42; O -2.70 1.28 -1.45; O 1.28 2.05 -2.31; Si -2.31 -2.40 -0.50; Si -0.01 0.07 3.41; O -1.37 -0.77 3.18"}, "hops": [{"top_eV": 1.62, "top_is": "the highest point of a pull or a band, as no saddle converged", "neighbours_at_the_top_Å": "O 2.21, O 2.42, O 2.68, O 2.76, O 2.76, O 2.85, O 3.07, O 3.07", "next_site_eV": 0.17, "neighbours_there_Å": "O 2.20, O 2.25, O 2.52, H 2.72, O 2.74, O 2.90, O 2.97, O 3.31", "guest_moves_Å": 1.4, "film's_largest_move_Å": 3.6}, {"top_eV": 2.21, "neighbours_at_the_top_Å": "O 2.15, O 2.38, O 2.59, H 2.73, O 2.86, O 2.90, O 2.91", "next_site_eV": 0.73, "neighbours_there_Å": "O 2.21, O 2.27, O 2.51, O 2.69, O 2.81, O 2.84, O 3.06", "guest_moves_Å": 3.7, "film's_largest_move_Å": 1.9, "lesser_sites_passed": 1}, {"top_eV": 2.68, "neighbours_at_the_top_Å": "O 2.18, H 2.43, O 2.54, O 2.58, O 2.62, O 2.74, O 2.80", "next_site_eV": 0.86, "neighbours_there_Å": "O 2.24, O 2.27, O 2.55, O 2.72, O 2.75, O 2.89, O 3.02", "guest_moves_Å": 0.1, "film's_largest_move_Å": 1.7, "lesser_sites_passed": 3}, {"top_eV": 2.22, "top_is": "the highest point of a pull or a band, as no saddle converged", "neighbours_at_the_top_Å": "O 2.17, O 2.58, O 2.64, O 2.67, O 2.81, H 2.84, O 2.84, O 2.99", "next_site_eV": 0.66, "neighbours_there_Å": "O 2.17, O 2.23, O 2.70, O 2.75, O 2.76, O 2.84, O 3.16", "guest_moves_Å": 0.5, "film's_largest_move_Å": 1.7, "lesser_sites_passed": 1}, {"top_eV": 4.72, "neighbours_at_the_top_Å": "H 1.97, O 2.53, O 2.65, O 2.75, O 2.98", "next_site_eV": 3.84, "neighbours_there_Å": "H 2.03, O 2.53, O 2.53, O 2.72, O 2.77, O 2.91, O 3.08, O 3.09", "guest_moves_Å": 6.7, "film's_largest_move_Å": 6.5, "lesser_sites_passed": 4}, {"top_eV": 4.5, "neighbours_at_the_top_Å": "H 2.12, O 2.37, O 2.45, O 2.48, O 2.50, O 2.66, O 2.74, O 3.00, O 3.22", "next_site_eV": 4.11, "neighbours_there_Å": "H 2.06, O 2.39, O 2.54, O 2.65, O 2.65, O 2.67, O 2.70, O 2.70, O 2.77", "guest_moves_Å": 3.7, "film's_largest_move_Å": 2.1, "lesser_sites_passed": 3}], "film's_bonds_changed_at_the_end": {"broken": {"Si–O": 1, "O–H": 1, "H–H": 1}, "made": {"Si–O": 1, "O–H": 2}}, "lasting_change_in_the_film_eV": -3.09}}}, "doubts": ["Some of these results are doubtful; see the notes after them."], "notes_on_the_results": {"doubts": ["At the highest top in cell 2, in PBEsol, an electron lies in the film, away from the guest.", "The highest top in cell 2 is the highest point of a pull or a band, as no saddle converged, so it's rough.", "In cell 2 the guest leaves the film damaged, so a lower way probably exists, which may be a collective one."]}, "run_times": ["further relaxations at one charge, in r²SCAN at the searches' cutoff, in our DFT code, 3 runs (118 atoms): 1,856 to 2,471 s each on 8 vCPUs (AMD EPYC, Intel Xeon).", "a stretch of the search for hops, in r²SCAN at the searches' cutoff, in our DFT code, 5 runs (118 atoms): 1,354 to 7,387 s each on 8 vCPUs (AMD EPYC, Intel Xeon).", "searches for saddles and their ends with a learned potential, and not DFT, 6 runs (118 atoms): 598 to 1,029 s each on one shared H100.", "saddles from proposed paths, in r²SCAN at the searches' cutoff, in our DFT code (118 atoms): 3,653 s on 8 vCPUs (AMD EPYC).", "a stretch of the search for hops, in r²SCAN at the searches' cutoff, in our DFT code, 10 runs (118 atoms): 4,772 to 8,229 s each on 16 vCPUs (AMD EPYC, AMD EPYC 9755, Intel Xeon).", "single points in r²SCAN, with the search for lower states, in our DFT code, 12 runs (117 to 118 atoms): 186 to 1,752 s each on 8 vCPUs (AMD EPYC, AMD EPYC 9755, Intel Xeon).", "single points in r²SCAN, then r²SCAN+rVV10, then PBEsol, with the search for lower states, in our DFT code, 7 runs (118 atoms): 160 to 456 s each on 8 vCPUs (AMD EPYC 9755, Intel Xeon).", "single points in HSE06, then DD-PBE0, with the search for lower states, in our DFT code, 7 runs (118 atoms): 30 to 45 s each on one H100.", "relaxations of the film with the guest taken out, in r²SCAN at the searches' cutoff, in our DFT code, 3 runs (117 atoms): 432 to 700 s each on 4 vCPUs (AMD EPYC 9755, Intel Xeon).", "bands that could complete a lower chain, in r²SCAN at the searches' cutoff, in our DFT code, 2 runs (118 atoms): 81 to 92 s each on one H100.", "a stretch of the search for hops, in r²SCAN at the searches' cutoff, in our DFT code (118 atoms): 929 s on one H100."]}